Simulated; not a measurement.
{"material": "amorphous Sc₀.₈Ga₀.₂O₁.₅ on InAlAs₂", "family": "amorphous insulators on silicon, germanium and other cubic channels", "design": {"channel": "InAlAs2", "host": "Sc", "guest": "Ga", "share": 0.2, "nitrogen": 0}, "what": "one cell of amorphous Sc₀.₈Ga₀.₂O₁.₅", "formula": "Ga9Sc35O66", "method": "Quenched from the melt with the learned potential PET-MAD, which also gave the vibrations, and relaxed with its cell in r²SCAN (our DFT code). The gap with vibrations is from one snapshot, so its difference from the gap at rest is noisy. A gap is at Γ. It passes over one filled level for every 20 anions, and up to as many empty ones that are spread over fewer than ten atoms. Our DFT code is version 0.2.0, and VASP is version 6.6.1, in our patched build r10. PET-MAD gives forces in two ways, as the gradient of its energy and by a quicker direct prediction, which needn't agree with it. This cell was quenched with the gradient, and the glasses in the method's own check against measurements with the direct forces. The optical permittivity is from r²SCAN in VASP.", "check_against_measurements": {"summary": "This method failed its check, against internal photoemission from one group on 12 channels and photoemission from seven groups on silicon. Between channels, a change in the insulator's conduction edge over the channel's valence edge was 0.68 eV off (root mean square), where 0.5 was allowed and predicting no change gives 0.70. A change of insulator was 0.69 eV off for electrons, against 0.64, and 0.87 for holes, against 0.92. Without silica, both were about twice as far off as predicting no change. Against internal photoemission, the conduction edges of insulators other than silica lay 0.5 eV too low on silicon, on average, and 0.5 eV too high on germanium. Barriers for holes were 0.7 eV too high on average, and Al₂O₃'s and HfO₂'s on silicon 0.9 to 2.3 eV too high. Nine of the alloy channels weren't compared, SiGe among them. The channel's gap, which the barrier for electrons subtracts, is unchecked, as are the density, the permittivity and the bonds.", "properties": {}}, "caveats": ["By our own rule, a cell is partly crystallised if its cations' strongest Bragg peak is over half a perfect crystal's. Glassy ones have 0.15 to 0.4 of it, and some lie between.", "The hybrid's gaps of these glasses can miss those of real films by about 2 eV either way. Silica's is 9.9 eV against a measured 8.9 (Afanas'ev and Stesmans, 2000)."], "quench_ps": 14.4, "partly_crystallised": false, "density_g_cm3": 3.931, "optical_permittivity_zz": 4.03, "gap_ev": {"r2scan": 4.131, "hse06": 5.24, "dielectric_dependent_pbe0": 5.971, "dielectric_dependent_pbe0_with_vibrations": 5.67}, "cations": {"Ga": {"anions_around": 4.333, "median_bond_angstrom": 1.875}, "Sc": {"anions_around": 5.886, "median_bond_angstrom": 2.119}}, "largest_force_left_ev_angstrom": 0.042, "structure_from_learned_potential": {"lattice_angstrom": [[11.152, 0.0, 0.0], [0.0, 11.152, 0.0], [0.0, 0.0, 11.152]], "sites_fractional": [["Sc", 0.1366, 0.4948, 0.8435], ["O", 0.9558, 0.1197, 0.3276], ["O", 0.9597, 0.8885, 0.1648], ["Sc", 0.6337, 0.0257, 0.0785], ["Sc", 0.9217, 0.6578, 0.35], ["Sc", 0.778, 0.7878, 0.1258], ["O", 0.0128, 0.0058, 0.5342], ["Sc", 0.3503, 0.03, 0.9907], ["Sc", 0.638, 0.3338, 0.6661], ["O", 0.9348, 0.3121, 0.9234], ["Ga", 0.8284, 0.4208, 0.4487], ["O", 0.5892, 0.2112, 0.4982], ["Sc", 0.6045, 0.5638, 0.9238], ["Sc", 0.119, 0.1251, 0.2421], ["Sc", 0.4059, 0.8207, 0.4954], ["Sc", 0.2916, 0.4374, 0.1288], ["O", 0.7659, 0.9824, 0.485], ["Sc", 0.5825, 0.6147, 0.4129], ["Sc", 0.8102, 0.7907, 0.8539], ["O", 0.2608, 0.4298, 0.7337], ["O", 0.0985, 0.2914, 0.4949], ["O", 0.7601, 0.5468, 0.3727], ["O", 0.4041, 0.3558, 0.0118], ["Sc", 0.8129, 0.825, 0.5857], ["O", 0.1479, 0.9004, 0.7022], ["O", 0.6114, 0.8621, 0.1598], ["Ga", 0.8461, 0.5183, 0.7162], ["O", 0.1169, 0.9566, 0.3363], ["O", 0.7255, 0.4537, 0.815], ["O", 0.5177, 0.6173, 0.7638], ["O", 0.6972, 0.2026, 0.7813], ["O", 0.8673, 0.6287, 0.1659], ["O", 0.211, 0.6583, 0.8303], ["Sc", 0.3431, 0.3055, 0.8452], ["Sc", 0.1745, 0.8476, 0.2034], ["Sc", 0.3766, 0.715, 0.8493], ["O", 0.7915, 0.9389, 1.0], ["O", 0.8213, 0.255, 0.4255], ["O", 0.3244, 0.5886, 0.2207], ["O", 0.2872, 0.126, 0.8499], ["Sc", 0.2515, 0.3187, 0.3826], ["O", 0.6405, 0.7561, 0.5291], ["O", 0.2361, 0.7858, 0.4512], ["O", 0.1701, 0.3238, 0.9268], ["Sc", 0.7579, 0.3062, 0.9226], ["Sc", 0.8229, 0.2107, 0.2206], ["O", 0.0425, 0.0006, 0.9034], ["O", 0.4721, 0.0744, 0.6792], ["Sc", 0.2477, 0.6264, 0.377], ["O", 0.3819, 0.3056, 0.505], ["Ga", 0.1512, 0.9184, 0.5029], ["O", 0.2771, 0.1437, 0.3545], ["O", 0.1643, 0.3199, 0.2098], ["Ga", 0.9459, 0.9963, 0.0393], ["O", 0.1562, 0.78, 0.0458], ["O", 0.4889, 0.995, 0.405], ["Sc", 0.3223, 0.9739, 0.7292], ["O", 0.6632, 0.867, 0.7526], ["O", 0.7122, 0.6932, 0.9745], ["O", 0.8073, 0.6757, 0.7044], ["O", 0.224, 0.4858, 0.4839], ["O", 0.9662, 0.7274, 0.9232], ["O", 0.4107, 0.3536, 0.2656], ["Sc", 0.0275, 0.3506, 0.0805], ["O", 0.0104, 0.164, 0.7075], ["O", 0.2952, 0.9912, 0.5485], ["O", 0.9855, 0.1526, 0.097], ["O", 0.6514, 0.4229, 0.037], ["O", 0.481, 0.3611, 0.7374], ["Sc", 0.1221, 0.8153, 0.8756], ["Sc", 0.4646, 0.7138, 0.1693], ["Sc", 0.0311, 0.6604, 0.0853], ["Sc", 0.3914, 0.4686, 0.6044], ["O", 0.0907, 0.6835, 0.2699], ["O", 0.3528, 0.8604, 0.1971], ["Ga", 0.5765, 0.7467, 0.6827], ["Sc", 0.3782, 0.0276, 0.2579], ["O", 0.409, 0.6273, 0.5002], ["Ga", 0.0126, 0.9975, 0.7107], ["O", 0.3112, 0.8831, 0.8913], ["Ga", 0.0808, 0.4469, 0.5593], ["O", 0.4201, 0.8184, 0.681], ["O", 0.883, 0.3742, 0.182], ["O", 0.115, 0.5089, 0.0426], ["Ga", 0.5286, 0.3405, 0.3919], ["Sc", 0.7334, 0.494, 0.1912], ["O", 0.0137, 0.4888, 0.7078], ["Sc", 0.0656, 0.1885, 0.8743], ["O", 0.5876, 0.5912, 0.2263], ["O", 0.9733, 0.5061, 0.4479], ["Sc", 0.6127, 0.0401, 0.7786], ["O", 0.7086, 0.0639, 0.2708], ["O", 0.8011, 0.403, 0.6072], ["O", 0.4538, 0.6496, 0.9954], ["O", 0.6499, 0.3284, 0.2701], ["Sc", 0.4167, 0.1231, 0.5163], ["O", 0.5287, 0.0181, 0.9305], ["O", 0.9491, 0.7881, 0.4739], ["O", 0.8833, 0.906, 0.73], ["Sc", 0.6373, 0.8897, 0.3454], ["Sc", 0.9272, 0.9371, 0.3551], ["Ga", 0.707, 0.1253, 0.4277], ["O", 0.2259, 0.0378, 0.1285], ["O", 0.5029, 0.7671, 0.3487], ["O", 0.5674, 0.4524, 0.5097], ["Sc", 0.9707, 0.1783, 0.5162], ["O", 0.7922, 0.8036, 0.3104], ["O", 0.7058, 0.194, 0.0638], ["O", 0.4717, 0.1132, 0.1337], ["Sc", 0.5397, 0.2936, 0.1238]]}, "structure_after_r2scan": {"lattice_angstrom": [[11.158, -0.106, -0.021], [-0.106, 11.171, 0.005], [-0.021, 0.005, 11.04]], "sites_fractional": [["Sc", 0.1357, 0.489, 0.8445], ["O", 0.9556, 0.1212, 0.3221], ["O", 0.9539, 0.8892, 0.1664], ["Sc", 0.6354, 0.0261, 0.0784], ["Sc", 0.9233, 0.6589, 0.3514], ["Sc", 0.7775, 0.7868, 0.1264], ["O", 0.0146, 0.0098, 0.5333], ["Sc", 0.3508, 0.0186, 0.9952], ["Sc", 0.6381, 0.332, 0.6699], ["O", 0.9378, 0.3214, 0.922], ["Ga", 0.8261, 0.4192, 0.4468], ["O", 0.59, 0.214, 0.5012], ["Sc", 0.5985, 0.5577, 0.9209], ["Sc", 0.1214, 0.1267, 0.242], ["Sc", 0.4082, 0.8256, 0.494], ["Sc", 0.2947, 0.4398, 0.1305], ["O", 0.7673, 0.9852, 0.4866], ["Sc", 0.5817, 0.6178, 0.4098], ["Sc", 0.8075, 0.7856, 0.8525], ["O", 0.2646, 0.4302, 0.7383], ["O", 0.0975, 0.2905, 0.4976], ["O", 0.7593, 0.5479, 0.3751], ["O", 0.4057, 0.3592, 0.0131], ["Sc", 0.8116, 0.8242, 0.5834], ["O", 0.1461, 0.8978, 0.6971], ["O", 0.6136, 0.8617, 0.1585], ["Ga", 0.8464, 0.5165, 0.7137], ["O", 0.1164, 0.9587, 0.335], ["O", 0.7235, 0.4532, 0.8124], ["O", 0.5105, 0.6109, 0.7556], ["O", 0.6966, 0.2019, 0.7853], ["O", 0.8675, 0.6301, 0.1672], ["O", 0.2048, 0.6557, 0.8306], ["Sc", 0.3425, 0.3019, 0.8483], ["Sc", 0.1802, 0.8454, 0.2085], ["Sc", 0.3715, 0.7114, 0.8453], ["O", 0.7907, 0.9381, 0.9967], ["O", 0.8204, 0.2531, 0.4224], ["O", 0.3258, 0.5943, 0.2203], ["O", 0.2919, 0.1202, 0.8533], ["Sc", 0.2517, 0.3198, 0.3871], ["O", 0.6355, 0.7613, 0.5262], ["O", 0.241, 0.7937, 0.4365], ["O", 0.1717, 0.3195, 0.9294], ["Sc", 0.7604, 0.3084, 0.925], ["Sc", 0.8209, 0.2124, 0.2229], ["O", 0.0435, 0.9953, 0.9005], ["O", 0.4756, 0.0715, 0.6802], ["Sc", 0.2519, 0.627, 0.3792], ["O", 0.3843, 0.3083, 0.5088], ["Ga", 0.1497, 0.9169, 0.5039], ["O", 0.2799, 0.1464, 0.3566], ["O", 0.1657, 0.3215, 0.2133], ["Ga", 0.9469, 0.9929, 0.0371], ["O", 0.1509, 0.7846, 0.0481], ["O", 0.4902, 0.9965, 0.4062], ["Sc", 0.3231, 0.9736, 0.7308], ["O", 0.6619, 0.8622, 0.7531], ["O", 0.7085, 0.6878, 0.9738], ["O", 0.804, 0.6721, 0.6992], ["O", 0.2244, 0.4863, 0.4869], ["O", 0.9625, 0.7235, 0.9238], ["O", 0.4115, 0.3588, 0.2674], ["Sc", 0.0291, 0.352, 0.0839], ["O", 0.0047, 0.1622, 0.7126], ["O", 0.2954, 0.9923, 0.5489], ["O", 0.9924, 0.153, 0.0854], ["O", 0.6513, 0.4219, 0.0365], ["O", 0.4829, 0.3597, 0.7429], ["Sc", 0.1188, 0.8114, 0.8734], ["Sc", 0.467, 0.7178, 0.1636], ["Sc", 0.0318, 0.6578, 0.0864], ["Sc", 0.3965, 0.4738, 0.6121], ["O", 0.0913, 0.6824, 0.2703], ["O", 0.359, 0.8691, 0.1794], ["Ga", 0.5723, 0.7444, 0.6809], ["Sc", 0.3791, 0.0317, 0.2584], ["O", 0.4086, 0.6303, 0.4997], ["Ga", 0.0134, 0.9966, 0.7117], ["O", 0.3077, 0.8766, 0.8894], ["Ga", 0.0791, 0.4467, 0.5573], ["O", 0.4183, 0.8172, 0.6814], ["O", 0.882, 0.3754, 0.181], ["O", 0.1186, 0.5082, 0.0433], ["Ga", 0.5285, 0.3438, 0.3958], ["Sc", 0.7338, 0.4967, 0.1903], ["O", 0.014, 0.4911, 0.7057], ["Sc", 0.0604, 0.1871, 0.8835], ["O", 0.5917, 0.5979, 0.2223], ["O", 0.973, 0.504, 0.444], ["Sc", 0.6154, 0.0365, 0.7802], ["O", 0.7054, 0.0641, 0.2713], ["O", 0.8054, 0.3952, 0.6071], ["O", 0.4508, 0.6453, 0.9911], ["O", 0.6487, 0.3315, 0.2724], ["Sc", 0.4168, 0.1258, 0.5185], ["O", 0.5287, 0.0121, 0.9314], ["O", 0.9537, 0.7911, 0.4747], ["O", 0.8836, 0.9021, 0.7287], ["Sc", 0.6369, 0.8903, 0.3442], ["Sc", 0.9278, 0.9401, 0.3536], ["Ga", 0.7028, 0.1247, 0.4301], ["O", 0.2266, 0.0404, 0.1307], ["O", 0.4984, 0.7691, 0.3444], ["O", 0.5688, 0.4576, 0.5127], ["Sc", 0.9671, 0.1788, 0.5204], ["O", 0.79, 0.8029, 0.3143], ["O", 0.7094, 0.1947, 0.0653], ["O", 0.4751, 0.1151, 0.1341], ["Sc", 0.5385, 0.2946, 0.1248]]}, "run_times": ["r²SCAN and HSE06 on the channel's crystal in our DFT code (8 atoms): 322 s on 16 vCPUs (Intel Xeon).", "melt and quench of the insulator on the channel with PET-MAD, 10 runs (250 atoms): 617 to 1,292 s each on 16 vCPUs (AMD EPYC, Intel Xeon).", "r²SCAN relaxation of the stack in our DFT code, 10 runs (250 atoms): 325 to 581 s each on 16 vCPUs (AMD EPYC, Intel Xeon).", "melt, quench and vibrations of the glass with PET-MAD, on its energy's gradient, 6 runs (110 atoms): 4,109 to 4,244 s each on 4 vCPUs (AMD EPYC).", "r²SCAN relaxation of the glass in our DFT code, 6 runs (110 atoms): 87 to 909 s each on 16 vCPUs (AMD EPYC, Intel Xeon).", "levels of the glass in our DFT code, once with HSE06 and twice with dielectric-dependent PBE0, 6 runs (110 atoms): 271 to 632 s each on 16 vCPUs (AMD EPYC)."]}